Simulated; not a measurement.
{"material": "amorphous Lu₀.₆Hf₀.₄O₁.₂₄N₀.₃₁ on Ge₇Sn", "family": "amorphous insulators on silicon, germanium and other cubic channels", "design": {"channel": "Ge7Sn", "host": "Lu", "guest": "Hf", "share": 0.4, "nitrogen": 0.2}, "what": "one periodic stack of amorphous Lu₀.₆Hf₀.₄O₁.₂₄N₀.₃₁ and Ge₇Sn(001), with two interfaces", "formula": "Hf21Lu31Sn12Ge76N19O76", "method": "A stack is periodic, with two abrupt interfaces on Ge₇Sn(001), and has no native oxide, interlayer, hydrogen or fixed charge. The insulator has just enough extra anions to take the electrons of the faces' cut bonds. The channel is an unstrained, ordered cell of eight atoms, and not a random alloy. The insulator was melted and quenched between the faces by the learned potential PET-MAD, with every mass set to 25 u, under restraints that keep the channel whole, its back bonds free of anions, the anions apart and the film unpolarised. Then r²SCAN relaxed it for up to about eight steps at one k-point, with the channel's inner planes held, and lined up the two sides by the potentials at their atoms. The insulator's edges are medians over 6 cells of the glass alone, which PET-MAD quenched and r²SCAN relaxed. They are from PBE0 with 1/ε∞ of exact exchange, in one snapshot of PET-MAD's zero-point and 300 K vibrations. The channel's edges are HSE06's at r²SCAN's lattice, with the valence edge raised as spin–orbit coupling raises r²SCAN's. The code is our DFT code, but for the channel's lattice and spin–orbit shift and the glass's ε∞, which are VASP's.", "check_against_measurements": {"summary": "This method failed its check, against internal photoemission from one group on 12 channels and photoemission from seven groups on silicon. Between channels, a change in the insulator's conduction edge over the channel's valence edge was 0.68 eV off (root mean square), where 0.5 was allowed and predicting no change gives 0.70. A change of insulator was 0.69 eV off for electrons, against 0.64, and 0.87 for holes, against 0.92. Without silica, both were about twice as far off as predicting no change. Against internal photoemission, the conduction edges of insulators other than silica lay 0.5 eV too low on silicon, on average, and 0.5 eV too high on germanium. Barriers for holes were 0.7 eV too high on average, and Al₂O₃'s and HfO₂'s on silicon 0.9 to 2.3 eV too high. Nine of the alloy channels weren't compared, SiGe among them. The channel's gap, which the barrier for electrons subtracts, is unchecked, as are the density, the permittivity and the bonds.", "properties": {}}, "caveats": ["The potential feels no long-range field, and it sets where the ions near the interface end up, and so the interface's dipole. Melting eight pairs again in r²SCAN moved their mean barriers by up to 0.7 eV, and the standard errors leave that out.", "A stack has a gap if r²SCAN gives it over 0.3 eV at its one k-point. The others are averaged in, and the mean is unsound if they are the majority.", "By our own rule, a cell is partly crystallised if its cations' strongest Bragg peak is over half a perfect crystal's. Glassy ones have 0.15 to 0.4 of it, and some lie between.", "The hybrid's gaps of these glasses can miss those of real films by about 2 eV either way. Silica's is 9.9 eV against a measured 8.9 (Afanas'ev and Stesmans, 2000)."], "caution": "Some of these results are doubtful; see the notes after them.", "this_stack": {"electron_barrier_ev": 3.015, "hole_barrier_ev": 1.545, "r2scan_gap_at_one_k_point_ev": 0.402}, "mean_of_all_stacks": {"electron_barrier_ev": 2.989, "hole_barrier_ev": 1.572, "percent_with_a_gap": 50.0}, "partly_crystallised": false, "strongest_bragg_peak_of_the_cations": 0.304, "mean_atom_of_the_channel_faces": {"bonds_to_insulator_anions": 1.938, "bonds_to_insulator_cations": 0.0, "bonds_along_the_face": 0.0, "share_with_under_four_bonds": 0.062}, "largest_force_left_ev_angstrom": 0.144, "quench_ps": 14.4, "structure_from_learned_potential": {"lattice_angstrom": [[11.592, 0.0, 0.0], [0.0, 11.592, 0.0], [0.0, 0.0, 31.668]], "sites_fractional": [["Ge", 0.9952, 0.9761, 0.4704], ["Ge", 0.2947, 0.313, 0.4726], ["Ge", 0.0337, 0.5289, 0.4669], ["Ge", 0.2207, 0.7456, 0.4647], ["Ge", 0.5115, 0.0172, 0.4441], ["Ge", 0.7151, 0.2355, 0.4595], ["Ge", 0.51, 0.4989, 0.4569], ["Ge", 0.7927, 0.8204, 0.4658], ["Ge", 0.1433, 0.393, 0.4182], ["Sn", 0.3513, 0.1496, 0.4141], ["Ge", 0.115, 0.8723, 0.414], ["Sn", 0.3787, 0.6437, 0.4163], ["Ge", 0.6233, 0.3735, 0.4084], ["Sn", 0.8888, 0.1296, 0.4199], ["Ge", 0.6416, 0.8761, 0.4105], ["Sn", 0.8621, 0.6296, 0.4228], ["Ge", 0.0145, 0.263, 0.3706], ["Ge", 0.2411, 0.9962, 0.3682], ["Ge", 0.9953, 0.7456, 0.3684], ["Ge", 0.2556, 0.507, 0.3671], ["Ge", 0.4983, 0.2532, 0.3645], ["Ge", 0.7578, 0.0066, 0.3665], ["Ge", 0.5108, 0.7599, 0.366], ["Ge", 0.7508, 0.4985, 0.3671], ["Ge", 0.125, 0.125, 0.3218], ["Ge", 0.375, 0.375, 0.3218], ["Ge", 0.125, 0.625, 0.3218], ["Ge", 0.375, 0.875, 0.3218], ["Ge", 0.625, 0.125, 0.3218], ["Ge", 0.875, 0.375, 0.3218], ["Ge", 0.625, 0.625, 0.3218], ["Ge", 0.875, 0.875, 0.3218], ["Ge", 0.0041, 0.9959, 0.2776], ["Ge", 0.2459, 0.2541, 0.2776], ["Ge", 0.0041, 0.4959, 0.2776], ["Ge", 0.2459, 0.7541, 0.2776], ["Ge", 0.5041, 0.9959, 0.2776], ["Ge", 0.7459, 0.2541, 0.2776], ["Ge", 0.5041, 0.4959, 0.2776], ["Ge", 0.7459, 0.7541, 0.2776], ["Ge", 0.125, 0.375, 0.2303], ["Sn", 0.375, 0.125, 0.2303], ["Ge", 0.125, 0.875, 0.2303], ["Sn", 0.375, 0.625, 0.2303], ["Ge", 0.625, 0.375, 0.2303], ["Sn", 0.875, 0.125, 0.2303], ["Ge", 0.625, 0.875, 0.2303], ["Sn", 0.875, 0.625, 0.2303], ["Ge", 0.0041, 0.2541, 0.183], ["Ge", 0.2459, 0.9959, 0.183], ["Ge", 0.0041, 0.7541, 0.183], ["Ge", 0.2459, 0.4959, 0.183], ["Ge", 0.5041, 0.2541, 0.183], ["Ge", 0.7459, 0.9959, 0.183], ["Ge", 0.5041, 0.7541, 0.183], ["Ge", 0.7459, 0.4959, 0.183], ["Ge", 0.125, 0.125, 0.1388], ["Ge", 0.375, 0.375, 0.1388], ["Ge", 0.125, 0.625, 0.1388], ["Ge", 0.375, 0.875, 0.1388], ["Ge", 0.625, 0.125, 0.1388], ["Ge", 0.875, 0.375, 0.1388], ["Ge", 0.625, 0.625, 0.1388], ["Ge", 0.875, 0.875, 0.1388], ["Ge", 0.9989, 0.0027, 0.0926], ["Ge", 0.2348, 0.2616, 0.0937], ["Ge", 0.0101, 0.4955, 0.0933], ["Ge", 0.2436, 0.7557, 0.0918], ["Ge", 0.509, 0.9908, 0.0935], ["Ge", 0.7435, 0.2523, 0.094], ["Ge", 0.4992, 0.4967, 0.0944], ["Ge", 0.7459, 0.7569, 0.0948], ["Ge", 0.122, 0.3833, 0.0398], ["Sn", 0.3688, 0.124, 0.0537], ["Ge", 0.1141, 0.876, 0.0456], ["Sn", 0.3661, 0.6152, 0.0439], ["Ge", 0.6155, 0.3681, 0.0487], ["Sn", 0.8688, 0.1319, 0.0424], ["Ge", 0.6323, 0.8733, 0.044], ["Sn", 0.878, 0.6273, 0.0495], ["Ge", 0.9533, 0.3049, 0.9968], ["Ge", 0.2389, 0.0018, 0.0029], ["Ge", 0.9783, 0.7733, 0.9982], ["Ge", 0.2739, 0.4692, 0.9879], ["Ge", 0.4735, 0.2649, 0.0027], ["Ge", 0.7627, 0.9818, 0.9928], ["Ge", 0.5449, 0.7057, 0.0056], ["Ge", 0.7431, 0.4924, 0.0082], ["N", 0.0159, 0.7052, 0.761], ["Lu", 0.7878, 0.125, 0.624], ["O", 0.3494, 0.045, 0.657], ["Lu", 0.6595, 0.6537, 0.5516], ["N", 0.8234, 0.3148, 0.6152], ["O", 0.824, 0.3269, 0.7032], ["O", 0.6499, 0.5984, 0.9813], ["O", 0.9898, 0.7876, 0.5756], ["O", 0.5142, 0.1504, 0.9669], ["N", 0.4021, 0.0767, 0.7951], ["Hf", 0.0633, 0.8784, 0.6346], ["O", 0.96, 0.1988, 0.7739], ["Hf", 0.407, 0.8328, 0.9144], ["O", 0.5868, 0.3885, 0.6716], ["O", 0.0171, 0.7332, 0.9469], ["O", 0.2038, 0.1143, 0.9646], ["N", 0.4297, 0.3865, 0.4864], ["O", 0.5982, 0.5151, 0.7946], ["Lu", 0.1271, 0.3909, 0.8446], ["O", 0.7211, 0.7788, 0.8954], ["O", 0.1913, 0.2518, 0.8029], ["O", 0.2291, 0.6981, 0.7127], ["Hf", 0.9192, 0.6416, 0.7079], ["Lu", 0.6878, 0.9376, 0.7198], ["O", 0.4376, 0.2258, 0.8969], ["Hf", 0.1576, 0.8443, 0.7436], ["Lu", 0.9489, 0.075, 0.7244], ["Lu", 0.1757, 0.5757, 0.7607], ["O", 0.6369, 0.0552, 0.8393], ["O", 0.7911, 0.075, 0.6883], ["Lu", 0.6556, 0.2395, 0.7058], ["O", 0.8755, 0.8782, 0.9787], ["N", 0.9483, 0.0085, 0.6085], ["O", 0.2592, 0.2089, 0.712], ["O", 0.9176, 0.9897, 0.5211], ["N", 0.8341, 0.539, 0.6573], ["Lu", 0.8888, 0.8637, 0.9035], ["O", 0.2756, 0.547, 0.5674], ["O", 0.0335, 0.9841, 0.8909], ["Lu", 0.836, 0.1394, 0.8294], ["O", 0.0029, 0.4542, 0.5151], ["N", 0.5075, 0.1963, 0.5558], ["O", 0.3739, 0.6089, 0.7751], ["N", 0.7557, 0.7591, 0.6084], ["Lu", 0.2959, 0.981, 0.5344], ["O", 0.2316, 0.287, 0.5215], ["O", 0.3486, 0.269, 0.6328], ["Hf", 0.872, 0.3694, 0.8979], ["O", 0.2538, 0.7759, 0.8891], ["N", 0.717, 0.3069, 0.5098], ["O", 0.5908, 0.5526, 0.5003], ["O", 0.3221, 0.4522, 0.843], ["Lu", 0.4331, 0.4301, 0.7838], ["O", 0.3315, 0.9318, 0.9642], ["O", 0.7213, 0.2419, 0.7843], ["N", 0.125, 0.6405, 0.489], ["O", 0.3431, 0.5253, 0.6555], ["O", 0.7627, 0.7488, 0.7093], ["Lu", 0.6557, 0.8568, 0.8392], ["O", 0.7462, 0.4945, 0.9014], ["O", 0.2687, 0.4206, 0.74], ["Lu", 0.3316, 0.663, 0.8358], ["O", 0.9829, 0.2556, 0.8622], ["Hf", 0.6322, 0.725, 0.6584], ["N", 0.5303, 0.8536, 0.676], ["N", 0.2252, 0.7992, 0.6194], ["O", 0.834, 0.4446, 0.8294], ["Lu", 0.1883, 0.1808, 0.6487], ["O", 0.2578, 0.81, 0.5156], ["Lu", 0.1047, 0.6435, 0.8984], ["Hf", 0.8317, 0.8866, 0.5684], ["Hf", 0.1334, 0.3018, 0.7481], ["O", 0.5854, 0.8006, 0.7727], ["O", 0.9969, 0.2472, 0.5527], ["Hf", 0.0364, 0.0864, 0.5575], ["N", 0.4414, 0.9725, 0.5836], ["O", 0.9987, 0.4997, 0.8798], ["O", 0.0995, 0.3345, 0.6245], ["Hf", 0.9471, 0.5817, 0.8146], ["Lu", 0.6524, 0.4014, 0.8488], ["N", 0.3826, 0.3629, 0.9717], ["Lu", 0.3931, 0.3654, 0.6876], ["Lu", 0.8602, 0.3686, 0.5459], ["N", 0.9988, 0.7322, 0.6602], ["O", 0.83, 0.9487, 0.8471], ["O", 0.1499, 0.5917, 0.8316], ["O", 0.4441, 0.9709, 0.4924], ["Lu", 0.1368, 0.3978, 0.5617], ["O", 0.3158, 0.9028, 0.7264], ["O", 0.0593, 0.5647, 0.5967], ["O", 0.9807, 0.2701, 0.9438], ["O", 0.2214, 0.2875, 0.8925], ["Lu", 0.1552, 0.6957, 0.5568], ["Lu", 0.6271, 0.6285, 0.9112], ["Hf", 0.9523, 0.3748, 0.6609], ["O", 0.1244, 0.0252, 0.5032], ["O", 0.5779, 0.077, 0.7346], ["Lu", 0.5786, 0.0322, 0.5363], ["Hf", 0.4192, 0.55, 0.6009], ["Hf", 0.7041, 0.437, 0.6293], ["O", 0.2579, 0.0553, 0.8796], ["O", 0.0736, 0.9477, 0.7874], ["Hf", 0.3612, 0.0989, 0.9308], ["N", 0.7352, 0.8092, 0.5191], ["O", 0.8276, 0.972, 0.7614], ["Hf", 0.9006, 0.6459, 0.6094], ["Hf", 0.5585, 0.1509, 0.7938], ["O", 0.4987, 0.7347, 0.9528], ["O", 0.8404, 0.4055, 0.9756], ["O", 0.9897, 0.7488, 0.8565], ["O", 0.78, 0.7173, 0.8091], ["Lu", 0.6246, 0.1258, 0.9049], ["Lu", 0.9153, 0.8479, 0.7981], ["O", 0.1875, 0.0675, 0.5883], ["O", 0.2464, 0.7962, 0.7991], ["O", 0.7382, 0.0171, 0.9401], ["N", 0.0414, 0.4407, 0.7817], ["O", 0.0382, 0.2367, 0.6947], ["Lu", 0.1687, 0.6186, 0.6548], ["O", 0.4906, 0.2877, 0.7394], ["O", 0.4776, 0.9856, 0.9045], ["O", 0.2482, 0.5187, 0.9335], ["O", 0.7181, 0.0153, 0.5784], ["O", 0.8294, 0.5505, 0.7557], ["O", 0.5145, 0.4845, 0.8911], ["N", 0.7461, 0.2526, 0.881], ["O", 0.4883, 0.7494, 0.8664], ["Lu", 0.8623, 0.3599, 0.7678], ["Hf", 0.3716, 0.3947, 0.9032], ["O", 0.5656, 0.631, 0.7091], ["Hf", 0.4598, 0.1431, 0.6137], ["Lu", 0.3289, 0.1901, 0.838], ["Hf", 0.5552, 0.3494, 0.5332], ["O", 0.5129, 0.6936, 0.6066], ["Lu", 0.3819, 0.0718, 0.7278], ["Lu", 0.0885, 0.1547, 0.9067], ["Lu", 0.1625, 0.9129, 0.8479], ["Hf", 0.386, 0.8876, 0.6343], ["O", 0.7974, 0.5382, 0.5702], ["O", 0.0483, 0.5079, 0.6946], ["O", 0.4997, 0.295, 0.8249], ["N", 0.5645, 0.4603, 0.5846], ["O", 0.604, 0.1578, 0.6462], ["O", 0.0812, 0.9535, 0.6946], ["Hf", 0.6758, 0.6435, 0.762], ["O", 0.6225, 0.1063, 0.4716], ["Lu", 0.4275, 0.7522, 0.7335]]}, "structure_after_r2scan": {"lattice_angstrom": [[11.592, 0.0, 0.0], [0.0, 11.592, 0.0], [0.0, 0.0, 31.668]], "sites_fractional": [["Ge", 0.0326, 0.9884, 0.4677], ["Ge", 0.2978, 0.3032, 0.4713], ["Ge", 0.0383, 0.5207, 0.4675], ["Ge", 0.226, 0.7362, 0.4651], ["Ge", 0.5204, 0.9993, 0.4435], ["Ge", 0.7168, 0.2185, 0.4592], ["Ge", 0.5177, 0.4874, 0.4585], ["Ge", 0.7955, 0.8298, 0.4669], ["Ge", 0.1415, 0.384, 0.4154], ["Sn", 0.3599, 0.1375, 0.4144], ["Ge", 0.1218, 0.8615, 0.4136], ["Sn", 0.3851, 0.6318, 0.4179], ["Ge", 0.6298, 0.3654, 0.4089], ["Sn", 0.8933, 0.122, 0.4204], ["Ge", 0.6445, 0.8592, 0.4067], ["Sn", 0.861, 0.6276, 0.4224], ["Ge", 0.0104, 0.2586, 0.3692], ["Ge", 0.2406, 0.9937, 0.3678], ["Ge", 0.9942, 0.7433, 0.3682], ["Ge", 0.2542, 0.505, 0.3673], ["Ge", 0.4989, 0.2527, 0.3651], ["Ge", 0.7574, 0.0022, 0.3668], ["Ge", 0.5045, 0.7546, 0.3647], ["Ge", 0.7515, 0.4962, 0.367], ["Ge", 0.125, 0.125, 0.3218], ["Ge", 0.375, 0.375, 0.3218], ["Ge", 0.125, 0.625, 0.3218], ["Ge", 0.375, 0.875, 0.3218], ["Ge", 0.625, 0.125, 0.3218], ["Ge", 0.875, 0.375, 0.3218], ["Ge", 0.625, 0.625, 0.3218], ["Ge", 0.875, 0.875, 0.3218], ["Ge", 0.0041, 0.9959, 0.2776], ["Ge", 0.2459, 0.2541, 0.2776], ["Ge", 0.0041, 0.4959, 0.2776], ["Ge", 0.2459, 0.7541, 0.2776], ["Ge", 0.5041, 0.9959, 0.2776], ["Ge", 0.7459, 0.2541, 0.2776], ["Ge", 0.5041, 0.4959, 0.2776], ["Ge", 0.7459, 0.7541, 0.2776], ["Ge", 0.125, 0.375, 0.2303], ["Sn", 0.375, 0.125, 0.2303], ["Ge", 0.125, 0.875, 0.2303], ["Sn", 0.375, 0.625, 0.2303], ["Ge", 0.625, 0.375, 0.2303], ["Sn", 0.875, 0.125, 0.2303], ["Ge", 0.625, 0.875, 0.2303], ["Sn", 0.875, 0.625, 0.2303], ["Ge", 0.0041, 0.2541, 0.183], ["Ge", 0.2459, 0.9959, 0.183], ["Ge", 0.0041, 0.7541, 0.183], ["Ge", 0.2459, 0.4959, 0.183], ["Ge", 0.5041, 0.2541, 0.183], ["Ge", 0.7459, 0.9959, 0.183], ["Ge", 0.5041, 0.7541, 0.183], ["Ge", 0.7459, 0.4959, 0.183], ["Ge", 0.125, 0.125, 0.1388], ["Ge", 0.375, 0.375, 0.1388], ["Ge", 0.125, 0.625, 0.1388], ["Ge", 0.375, 0.875, 0.1388], ["Ge", 0.625, 0.125, 0.1388], ["Ge", 0.875, 0.375, 0.1388], ["Ge", 0.625, 0.625, 0.1388], ["Ge", 0.875, 0.875, 0.1388], ["Ge", 0.0006, 0.0013, 0.0925], ["Ge", 0.2363, 0.2585, 0.0939], ["Ge", 0.0115, 0.4956, 0.0936], ["Ge", 0.2463, 0.7529, 0.0922], ["Ge", 0.5099, 0.9899, 0.0939], ["Ge", 0.7449, 0.25, 0.0946], ["Ge", 0.4991, 0.4954, 0.0948], ["Ge", 0.7486, 0.7558, 0.0952], ["Ge", 0.1221, 0.3812, 0.0399], ["Sn", 0.372, 0.1235, 0.0535], ["Ge", 0.1183, 0.8732, 0.0461], ["Sn", 0.3673, 0.6124, 0.0429], ["Ge", 0.6152, 0.3659, 0.0502], ["Sn", 0.868, 0.1283, 0.0418], ["Ge", 0.6357, 0.8698, 0.044], ["Sn", 0.8821, 0.6292, 0.0495], ["Ge", 0.9513, 0.3034, 0.9974], ["Ge", 0.2445, 0.9987, 0.0045], ["Ge", 0.987, 0.7681, 0.9976], ["Ge", 0.2773, 0.462, 0.9881], ["Ge", 0.4784, 0.2612, 0.0031], ["Ge", 0.7691, 0.9731, 0.9927], ["Ge", 0.5465, 0.7037, 0.0058], ["Ge", 0.7434, 0.4926, 0.0116], ["N", 0.0245, 0.6775, 0.762], ["Lu", 0.8027, 0.1058, 0.6231], ["O", 0.3607, 0.0265, 0.6564], ["Lu", 0.6681, 0.6458, 0.5505], ["N", 0.8319, 0.2983, 0.6138], ["O", 0.8289, 0.306, 0.7011], ["O", 0.6503, 0.5955, 0.9826], ["O", 0.0023, 0.7668, 0.5755], ["O", 0.5218, 0.1501, 0.9673], ["N", 0.4096, 0.0607, 0.7957], ["Hf", 0.0724, 0.8539, 0.6344], ["O", 0.9719, 0.178, 0.7729], ["Hf", 0.4139, 0.8396, 0.9153], ["O", 0.5909, 0.3632, 0.6712], ["O", 0.0285, 0.7254, 0.9469], ["O", 0.1993, 0.1087, 0.9674], ["N", 0.4343, 0.3722, 0.4849], ["O", 0.6063, 0.4956, 0.7947], ["Lu", 0.1334, 0.3725, 0.845], ["O", 0.7391, 0.7628, 0.8948], ["O", 0.1886, 0.2239, 0.8042], ["O", 0.239, 0.6704, 0.7144], ["Hf", 0.9245, 0.6179, 0.7066], ["Lu", 0.6969, 0.9143, 0.7172], ["O", 0.4458, 0.2276, 0.8976], ["Hf", 0.1698, 0.8231, 0.7416], ["Lu", 0.9591, 0.0466, 0.7258], ["Lu", 0.1911, 0.5577, 0.7668], ["O", 0.6472, 0.0359, 0.8409], ["O", 0.8012, 0.0511, 0.6872], ["Lu", 0.6613, 0.213, 0.7044], ["O", 0.8858, 0.875, 0.9781], ["N", 0.9643, 0.9911, 0.6057], ["O", 0.2654, 0.1893, 0.7121], ["O", 0.954, 0.961, 0.5167], ["N", 0.8184, 0.5351, 0.6558], ["Lu", 0.9041, 0.855, 0.9032], ["O", 0.2863, 0.5266, 0.5662], ["O", 0.0334, 0.9873, 0.8894], ["Lu", 0.8448, 0.1192, 0.8313], ["O", 0.0022, 0.4386, 0.5129], ["N", 0.4909, 0.1486, 0.5496], ["O", 0.388, 0.5895, 0.7771], ["N", 0.7708, 0.7482, 0.6054], ["Lu", 0.317, 0.9765, 0.5341], ["O", 0.2322, 0.2805, 0.5192], ["O", 0.3576, 0.2461, 0.6324], ["Hf", 0.8735, 0.3599, 0.895], ["O", 0.268, 0.7779, 0.8883], ["N", 0.7129, 0.287, 0.5097], ["O", 0.591, 0.5579, 0.4995], ["O", 0.3312, 0.3837, 0.8389], ["Lu", 0.4418, 0.4063, 0.7834], ["O", 0.3366, 0.933, 0.9654], ["O", 0.7349, 0.2039, 0.7795], ["N", 0.1326, 0.6282, 0.4887], ["O", 0.3492, 0.4994, 0.6543], ["O", 0.7718, 0.7278, 0.7097], ["Lu", 0.6698, 0.8403, 0.8385], ["O", 0.7438, 0.4831, 0.901], ["O", 0.2752, 0.4001, 0.7418], ["Lu", 0.358, 0.6744, 0.8346], ["O", 0.9889, 0.2482, 0.8627], ["Hf", 0.6533, 0.6934, 0.6578], ["N", 0.5417, 0.8201, 0.6739], ["N", 0.2328, 0.7741, 0.6208], ["O", 0.8305, 0.4164, 0.8278], ["Lu", 0.1972, 0.1562, 0.6488], ["O", 0.2563, 0.8069, 0.515], ["Lu", 0.1196, 0.6372, 0.8952], ["Hf", 0.8503, 0.8722, 0.5671], ["Hf", 0.1388, 0.2768, 0.7497], ["O", 0.5926, 0.7749, 0.7739], ["O", 0.9989, 0.2297, 0.5496], ["Hf", 0.0533, 0.0735, 0.5565], ["N", 0.4542, 0.9381, 0.5845], ["O", 0.0007, 0.5002, 0.8723], ["O", 0.1062, 0.3063, 0.6227], ["Hf", 0.9373, 0.5525, 0.8101], ["Lu", 0.6505, 0.3912, 0.8501], ["N", 0.3855, 0.3561, 0.9717], ["Lu", 0.3979, 0.341, 0.6878], ["Lu", 0.8587, 0.3504, 0.5445], ["N", 0.0067, 0.7087, 0.66], ["O", 0.8411, 0.9299, 0.8453], ["O", 0.2025, 0.5702, 0.8389], ["O", 0.458, 0.9383, 0.4895], ["Lu", 0.1366, 0.3832, 0.5619], ["O", 0.3276, 0.8783, 0.7216], ["O", 0.0673, 0.5444, 0.5948], ["O", 0.9793, 0.2722, 0.9442], ["O", 0.2246, 0.2759, 0.8989], ["Lu", 0.1695, 0.68, 0.5583], ["Lu", 0.6307, 0.6246, 0.9117], ["Hf", 0.9627, 0.3446, 0.6605], ["O", 0.153, 0.0376, 0.4998], ["O", 0.5817, 0.05, 0.7331], ["Lu", 0.5918, 0.9871, 0.5365], ["Hf", 0.4293, 0.5124, 0.5997], ["Hf", 0.7046, 0.4132, 0.6282], ["O", 0.2606, 0.0521, 0.8818], ["O", 0.0796, 0.9303, 0.7827], ["Hf", 0.358, 0.1067, 0.9316], ["N", 0.731, 0.8113, 0.5182], ["O", 0.8349, 0.9411, 0.7597], ["Hf", 0.9061, 0.6257, 0.6081], ["Hf", 0.5698, 0.1259, 0.7938], ["O", 0.5047, 0.7365, 0.9533], ["O", 0.8386, 0.4048, 0.9793], ["O", 0.025, 0.7647, 0.8578], ["O", 0.7965, 0.689, 0.8092], ["Lu", 0.6257, 0.1181, 0.9054], ["Lu", 0.9289, 0.8237, 0.7974], ["O", 0.2054, 0.0579, 0.5859], ["O", 0.2568, 0.787, 0.7976], ["O", 0.7389, 0.0081, 0.9406], ["N", 0.0495, 0.422, 0.7825], ["O", 0.0443, 0.2106, 0.6936], ["Lu", 0.1772, 0.5933, 0.6562], ["O", 0.4976, 0.2624, 0.7388], ["O", 0.4763, 0.994, 0.9055], ["O", 0.2488, 0.5117, 0.9343], ["O", 0.7396, 0.0054, 0.5739], ["O", 0.8334, 0.5223, 0.7541], ["O", 0.5039, 0.4937, 0.8864], ["N", 0.7526, 0.24, 0.8805], ["O", 0.5066, 0.758, 0.8687], ["Lu", 0.8656, 0.3302, 0.7661], ["Hf", 0.3711, 0.3895, 0.9025], ["O", 0.5771, 0.6045, 0.7094], ["Hf", 0.4666, 0.1185, 0.6125], ["Lu", 0.3388, 0.1814, 0.8376], ["Hf", 0.5461, 0.3039, 0.5321], ["O", 0.5458, 0.6398, 0.6061], ["Lu", 0.3882, 0.0526, 0.729], ["Lu", 0.0897, 0.1502, 0.9095], ["Lu", 0.163, 0.9062, 0.8474], ["Hf", 0.3932, 0.8659, 0.6372], ["O", 0.7982, 0.5214, 0.5682], ["O", 0.044, 0.4825, 0.6897], ["O", 0.5226, 0.2717, 0.8234], ["N", 0.5602, 0.404, 0.5836], ["O", 0.6154, 0.1361, 0.6417], ["O", 0.0933, 0.9333, 0.6929], ["Hf", 0.6827, 0.6211, 0.7616], ["O", 0.629, 0.0872, 0.4706], ["Lu", 0.4397, 0.7257, 0.7311]]}, "definitions": "The barrier for holes is the channel's valence edge less the insulator's, and that for electrons is the insulator's conduction edge less the channel's. By our own rule, the glass's valence edge passes over one filled level for every 20 anions, which in oxides usually puts it 0.2 to 0.7 eV under the highest, and with nitrogen can put it further. Its conduction edge passes over up to as many empty levels that are spread over fewer than ten atoms.", "notes_on_the_results": {"caveats": ["The channel has next to no gap in this calculation, and any that the real one has would lower the barrier for electrons."]}, "run_times": ["r²SCAN and HSE06 on the channel's crystal in our DFT code (8 atoms): 55 s on 16 vCPUs (Intel Xeon).", "melt, quench and vibrations of the glass with PET-MAD, 6 runs (102 atoms): 1,607 to 2,399 s each on 4 vCPUs (AMD EPYC).", "r²SCAN relaxation of the glass in our DFT code, 6 runs (102 atoms): 269 to 1,054 s each on 16 vCPUs (AMD EPYC).", "levels of the glass in our DFT code, once with HSE06 and twice with dielectric-dependent PBE0, 6 runs (102 atoms): 591 to 1,248 s each on 16 vCPUs (AMD EPYC, Intel Xeon).", "melt and quench of the insulator on the channel with PET-MAD, 10 runs (235 atoms): 944 to 1,644 s each on 16 vCPUs (AMD EPYC).", "r²SCAN relaxation of the stack in our DFT code, 10 runs (235 atoms): 434 to 1,047 s each on 16 vCPUs (AMD EPYC, Intel Xeon)."]}